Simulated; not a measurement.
{"step": "TiH(N(CH3)2)2Cl* → Ti(N(CH3)2)2Cl* + H*", "face": "Al₃Ti(110)", "about": "Part of a network of reactions for the thermal atomic layer deposition of Al3Ti on itself. The slab was cut from the crystal at rev-vdW-DF2's lattice (a = 3.833, c = 8.610 Å), and is 8.1 Å thick, with its lowest 57% of atoms held and Al outermost. In rev-vdW-DF2 it had the lowest surface energy of 23 endings of 9 low-index faces that aren't polar, each in its smallest cell, at chemical potentials midway between those of the film's equilibria with its two neighbouring solids. In rev-vdW-DF2's tests of this slab with Cl, CO and an adatom, a finer k-mesh than the energies' moved an energy of adsorption by up to 0.03 eV (1.9%), a wider cell (where the site was the same) by 0.007 eV (0.5%), and more held layers by 0.07 eV (4.5%), where the percentages are of those energies' mean size.", "method": "Plane-wave PAW DFT in our DFT code. rev-vdW-DF2 made the structures and vibrations, from starts that learned potentials proposed, and r²SCAN+rVV10, optB88-vdW and RPBE are single points on those structures. optB88-vdW is close kin to rev-vdW-DF2, so their agreement shows little, and RPBE has no dispersion, so it binds large fragments too weakly. A star marks what is adsorbed. Each fragment is alone in its cell on a clean face, where a film that grows is crowded and rough. Energies are electronic, with no zero-point energy unless they say so. The slab is Al66Ti18, with its lowest 48 atoms held, in a cell of 1.40 nm² by 25 Å, with a dipole correction. Its k-mesh is 2×2 shifted for structures and 3×3 shifted for energies, which are extrapolated from a Gaussian smearing of 0.2 eV. Each energy had a search for lower electronic states. rev-vdW-DF2's also tested for a magnet, and the other methods have spin only where it found one. Wavenumbers are with the slab held still, so by the reduced mass the stretch of a bond to one of its atoms is too low, by up to about half where that atom is much the lighter. Reactants and products are each at their lowest found, and apart, from runs that aren't among those timed here. Atoms count as bonded within 1.22 times the sum of their covalent radii plus 0.1 Å, and hollows of different stacking aren't told apart.", "search": "The learned potential PET-MAD began 18 scans and 40 guesses with the bonds half made, and refined the lowest, which it also tried at 24 other places. Another learned potential climbed from 32 copies of the lowest tops. DFT tried 4 of the lowest paths, and a lower one may exist. Moves between sites and conformers are taken to be faster than the step. One calculator jumped between all these structures, which is the likely cause of any warning on its trajectory's energy.", "known_errors": ["Against 15 barriers of small molecules on Ru, Rh, Ir and NiAl, derived from measurements (three are those of functionals that match molecular beams, one of them RPBE), the mean absolute error was 0.41 eV (46% of the mean size) in rev-vdW-DF2, 0.50 (55%) in r²SCAN+rVV10, 0.35 (39%) in optB88-vdW and 0.16 (18%) in RPBE. On average rev-vdW-DF2 put the 7 from the gas 0.56 eV (77%) too low, the 5 splittings on the surface 0.29 eV (31%) too low and the 3 recombinations 0.28 eV (22%) too high. In rev-vdW-DF2, 29 differences between them of over 0.2 eV (0.87 on average) were 58% off, and 86% had the right sign. So rev-vdW-DF2 missed our pass mark (0.2 eV and 25%, with differences under 50% off and 85% right in sign). RPBE met it. Trends between faces are barely tested. No measured case had a halogen, a precursor or a large ligand, or was on Mo or a silicide.", "In all 26 whole reactions that were checked against tabulated enthalpies (of metal halides, carbonyls and RuO₄), all four methods put the way from the gaseous precursor to the film too far uphill, by a mean 1.6 to 1.9 eV a molecule (47% to 57% of the mean size). Their spread doesn't show this error, and how it's shared among the steps is unknown.", "A random 162 steps were searched again on PET-MAD alone, about three times as hard and from another seed. In rev-vdW-DF2 its top was over 0.1 eV lower (about 14% of a typical barrier) in 24, and that much higher in 11. Only 10 of the lower ones were converged saddles that lead to the products, and those were at most 0.5 eV lower.", "As a test of the program alone, VASP made r²SCAN+rVV10 single points on the same structures for 1099 steps of smaller fragments without spin. Its barriers differed from our DFT code's by a mean 0.004 eV (0.6% of their mean size), and by at most 0.03."], "outcome": "The top is a saddle that was converged on DFT's forces, with a negative curvature along its mode. DFT relaxations from its two sides gave the structures before and after it. Those could stop at 0.05 eV/Å, so either may be a shelf and no true minimum.", "top_above_the_reactants_eV": {"rev-vdW-DF2": 0.79, "r²SCAN+rVV10": 0.76, "optB88-vdW": 0.81, "RPBE": 0.72, "range": "0.09 eV, 12% of their mean size (0.05 eV without RPBE)"}, "reaction_energy_eV": {"rev-vdW-DF2": 0.28, "r²SCAN+rVV10": 0.29, "optB88-vdW": 0.3, "RPBE": 0.21, "range": "0.09 eV, 33% of their mean size (0.02 eV without RPBE)", "signs": "agree"}, "rates": {"about": "By transition-state theory, at kT/h over the highest in free energy of the top and the two sides, with no tunnelling, diffusion or count of equivalent paths. Where two fragments meet, a constant is per site, and is to be multiplied by both coverages. The adsorbate's atoms vibrate harmonically on a rigid slab, with imaginary modes and those under 50 cm⁻¹ raised to that, which understates the entropy of what is loosely bound.", "°C": [200, 300, 400], "forward": {"rev-vdW-DF2_zero_point_change_to_the_top_eV": -0.1, "rev-vdW-DF2_prefactor_over_the_top_at_300_°C_per_s": "2.9e+13", "log10_rate_constant_per_s": {"rev-vdW-DF2": [5.9, 7.3, 8.3], "r²SCAN+rVV10": [6.3, 7.7, 8.6], "optB88-vdW": [5.8, 7.2, 8.2], "RPBE": [6.7, 8.0, 8.8], "range": [0.9, 0.8, 0.6], "range_without_RPBE": [0.5, 0.5, 0.4]}}, "backward": {"rev-vdW-DF2_zero_point_change_to_the_top_eV": -0.04, "rev-vdW-DF2_prefactor_over_the_top_at_300_°C_per_s": "3.5e+12", "log10_rate_constant_per_s": {"rev-vdW-DF2": [7.5, 8.4, 9.1], "r²SCAN+rVV10": [7.9, 8.8, 9.4], "optB88-vdW": [7.5, 8.4, 9.1], "RPBE": [7.5, 8.4, 9.1], "range": [0.4, 0.4, 0.3], "range_without_RPBE": [0.4, 0.4, 0.3]}}}, "in_rev-vdW-DF2": {"apart": {"TiH(N(CH3)2)2Cl*": "Ti to 4 Al and 1 Ti; N to 1 Al (×2); Cl to 1 Al; H to 1 Al", "Ti(N(CH3)2)2Cl*": "Ti to 4 Al and 1 Ti; N to 1 Al (×2)", "H*": "H to 2 Al and 1 Ti"}, "along_the_path": {"before": {"eV_against_the_top_on_the_structures_mesh": -0.78, "parting_Ti1–H21_Å": 1.86, "bonded": "Ti to 4 Al and 1 Ti; N to 1 Al (×2); Cl to 1 Al; H to 1 Al"}, "top": {"eV_against_the_top_on_the_structures_mesh": 0.0, "parting_Ti1–H21_Å": 3.04, "bonded": "Ti to 4 Al and 1 Ti; N to 1 Al (×2); Cl to 1 Al; H to 1 Al"}, "after": {"eV_against_the_top_on_the_structures_mesh": -0.1, "parting_Ti1–H21_Å": 3.69, "bonded": "Ti to 4 Al and 1 Ti; N to 1 Al (×2); Cl to 1 Al; H to 2 Al"}}, "at_the_top": {"bonds_to_the_slab_Å": {"Ti1–Ti(s)": [2.71], "Ti1–Al(s)": [2.84, 2.88, 2.88, 2.99], "N6–Al(s)": [2.0], "N15–Al(s)": [2.01], "Cl20–Al(s)": [2.46], "H21–Al(s)": [1.7]}, "own_bonds_Å": {"Ti1–N6": 2.18, "C2–N6": 1.48, "N6–C7": 1.48, "Ti1–N15": 2.13, "C11–N15": 1.48, "N15–C16": 1.48, "Ti1–Cl20": 2.4}, "bader_charge_e": -1.82, "bader_charges_e": {"Ti1": 1.22, "C2": 0.3, "N6": -1.35, "C7": 0.29, "C11": 0.27, "N15": -1.35, "C16": 0.3, "Cl20": -0.75}, "work_function_eV": {"clean": 4.3, "with_it": 3.7}, "d_band_centre_of_the_bonded_atoms_when_clean_eV": 1.23, "moment_of_the_cell_μB": 0.25, "largest_move_of_a_slab_atom_Å": 0.2, "wavenumbers_cm-1": "606i 68 78 96 112 123 132 140 176 181 189 200 210 220 225 251 262 282 295 303 328 386 401 480 486 517 884 888 1012 1016 1064 1070 1082 1083 1118 1122 1195 1200 1383 1383 1400 1409 1413 1415 1422 1431 1433 1435 1436 1449 1452 2859 2881 2887 2897 2910 2928 2940 2950 2993 3004 3012 3017", "structure_Å": "Ti1 0.00 0.00 1.44; C2 2.37 -1.60 2.85; H3 2.86 -2.58 2.98; H4 2.21 -1.16 3.85; H5 3.05 -0.93 2.30; N6 1.09 -1.76 2.13; C7 0.28 -2.72 2.91; H8 0.80 -3.69 3.00; H9 -0.70 -2.90 2.43; H10 0.10 -2.33 3.93; C11 -2.62 0.81 2.63; H12 -3.47 1.52 2.70; H13 -2.41 0.44 3.66; H14 -2.94 -0.04 2.01; N15 -1.43 1.46 2.06; C16 -1.11 2.63 2.91; H17 -0.31 3.24 2.48; H18 -2.01 3.27 3.01; H19 -0.80 2.32 3.92; Cl20 1.71 1.43 2.35; H21 -2.40 -1.85 1.30; Ti(s) -0.04 -0.03 -1.27; Al(s) -1.41 -2.17 -0.04; Al(s) 1.34 2.11 0.01; Al(s) 1.32 -2.23 0.20; Al(s) -1.48 2.05 0.14"}}, "doubts": ["Some of these results are doubtful; see the notes after them."], "notes_on_the_results": {"doubts": ["The top has a moment in r²SCAN+rVV10 that differs from rev-vdW-DF2's by over 2 μB, so that energy may include the slab's own magnetism."]}, "run_times": ["a search for a fragment's poses with the learned potential PET-MAD (105 atoms): 813 s on 16 vCPUs (Intel Xeon).", "a search for a step's saddles with the learned potential PET-MAD (105 atoms): 1,132 s on 16 vCPUs (Intel Xeon).", "rev-vdW-DF2 search for a saddle and its ends in our DFT code, with the learned potential PET-MAD choosing the steps, 2 runs (105 atoms): 1,368 to 2,122 s each on 16 vCPUs (Intel Xeon).", "rev-vdW-DF2 relaxation of a slab in our DFT code (84 atoms): 22 s on 16 vCPUs (AMD EPYC).", "rev-vdW-DF2 single point on a slab in our DFT code, with a search for lower electronic states, 2 runs (84 atoms): 16 to 228 s each on 16 vCPUs (AMD EPYC).", "r²SCAN+rVV10 single point on a slab in our DFT code, with a search for lower electronic states (84 atoms): 87 s on 16 vCPUs (AMD EPYC).", "optB88-vdW single point on a slab in our DFT code, with a search for lower electronic states (84 atoms): 23 s on 16 vCPUs (AMD EPYC).", "RPBE single point on a slab in our DFT code, with a search for lower electronic states (84 atoms): 21 s on 16 vCPUs (AMD EPYC).", "searches for saddles and their ends with a learned potential, and not DFT (105 atoms): 23 s on one shared H100.", "rev-vdW-DF2 single point on a slab in our DFT code, with a search for lower electronic states (105 atoms): 252 s on 32 vCPUs (Intel Xeon).", "r²SCAN+rVV10 single point on a slab in our DFT code, with a search for lower electronic states (105 atoms): 655 s on 32 vCPUs (AMD EPYC).", "optB88-vdW single point on a slab in our DFT code, with a search for lower electronic states (105 atoms): 168 s on 32 vCPUs (Intel Xeon).", "RPBE single point on a slab in our DFT code, with a search for lower electronic states (105 atoms): 212 s on 32 vCPUs (Intel Xeon).", "rev-vdW-DF2 force constants of an adsorbate by finite differences in our DFT code, 4 runs (105 atoms): 607 to 1,033 s each on 16 vCPUs (AMD EPYC, Intel Xeon)."]}